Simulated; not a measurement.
{"formula": "Cs2CeTe3O12", "space_group": "R-3m", "property": "band gap", "method": {"name": "HSE06, without phonons or spin–orbit coupling, but for the values that name the coupling", "program": "dft", "known_error": "In our three tests on gaps that end in an empty f level, HSE06 without spin–orbit coupling lay 0 to 1.1 eV above the measured optical gap."}, "notes": ["The change that spin–orbit coupling makes to the gap is from HSE06 made self-consistent with it.", "Coordinates of k are in the reciprocal axes of the conventional cell."], "structure": {"cell": {"a": 7.288, "c": 19.26}, "sites": [["Cs", "6c", 0, 0, 0.3808], ["Ce", "3a", 0, 0, 0], ["Te", "9d", 0.5, 0, 0.5], ["O", "18h", 0.1311, 0.8689, 0.1837], ["O", "18h", 0.1387, 0.8613, 0.9292]], "relaxed_in": "r²SCAN", "starting_structure": "a guess, made by putting other elements into another crystal's structure, and relaxing or resizing it with learned potentials"}, "values": {"band_gap_eV": 3.38, "gap_type": "indirect", "valence_top_at": "zone-boundary point k = (0, 0.5, 1)", "conduction_bottom_at": "zone-boundary point k = (0, 0, 1.5)", "least_direct_gap_eV": 3.41, "least_direct_gap_at": "zone-boundary point k = (0, 0, 1.5)", "band_gap_with_spin_orbit_eV": 3.37, "gap_type_with_spin_orbit": "direct, or nearly so", "least_direct_gap_with_spin_orbit_eV": 3.37}, "ground_state": {"method": "r²SCAN", "program": "dft", "energy_above_hull_meV_per_atom": 0, "band_gap_eV": 2.1, "band_gap_with_spin_orbit_eV": 2.08, "magnetic_order": "none"}, "run_times": {"this_property": ["HSE06 single point with band energies, 2 runs (18 atoms): 48 s (16 k-points, bands at 1 k-point) and 79 s (50 k-points, bands at 2 k-points) on 16 vCPUs.", "HSE06+SOC single point with band energies (18 atoms, 16 k-points, bands at 1 k-point): 2.8 min on 16 vCPUs (Intel Xeon).", "Together these used 79 vCPU-minutes."]}}